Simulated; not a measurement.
{"formula": "Pd3Tl2S2", "space_group": "R-3m", "property": "electron–phonon coupling and superconductivity", "method": {"name": "Harmonic phonons and their coupling to the electrons by linear response in r²SCAN, without spin–orbit coupling, and then the isotropic Eliashberg equations, with an assumed μ* of 0.13, the conventional value (arXiv:cond-mat/9604124), which we take at the phonons' root mean square energy", "program": "dft", "known_error": "In our tests on 39 superconductors it gave 0.3 to 5.5 times the measured transition temperature, and typically 1.3 times, on 20 its λ was typically 1.5 times the value inferred from experiment, and a few metals that hardly superconduct, or don't, got transitions of up to 12 K."}, "notes": ["The mesh of phonons stands for a supercell 12 Å wide. The electrons' smearing of 0.4 eV, with which the phonons were calculated, can hide a weak charge-density wave. For the sums over the Fermi surface, the phonons and their coupling were interpolated onto a much denser mesh.", "Spin fluctuations are left out, and if they are strong here they would lower the transition, or remove it. Spin–orbit coupling is left out, which may matter with Tl.", "Our own script gets the gap at 0 K, which is Δ and not 2Δ, from the isotropic transition by Mitrović's fit, the coherence length from that gap, and the penetration depth from λ and the plasma energy, as means over directions for a crystal without defects."], "caution": "Some of these results are doubtful; see the notes after them.", "structure": {"cell": {"a": 5.887, "c": 14.14}, "sites": [["Pd", "9d", 0.5, 0, 0.5], ["Tl", "3a", 0, 0, 0], ["Tl", "3b", 0, 0, 0.5], ["S", "6c", 0, 0, 0.2802]], "relaxed_in": "r²SCAN", "starting_structure": "a calculated one from the Materials Project"}, "values": {"electron_phonon_coupling_lambda": 0.44, "lambda_by_the_element_that_moves": {"Pd": 0.2, "Tl": 0.17, "S": 0.07}, "three_lowest_branches_share_of_lambda_percent": 31, "most_strongly_coupled_share_of_the_zone_that_gives_half_of_lambda_percent": 42, "superconducting_temperature_K": 0.27, "superconducting_temperature_at_other_mu_star_K": {"0.10": 0.55, "0.16": 0.12}, "superconducting_temperature_anisotropic_K": 0.34, "superconducting_temperature_by_mcmillans_formula_K": 0.34, "superconducting_temperature_by_allen_and_dynes_formula_K": 0.34, "superconducting_gap_meV": 0.042, "london_penetration_depth_nm": 82, "coherence_length_nm": 1300, "sommerfeld_coefficient_with_phonon_enhancement_mJ_per_K2_per_mol_of_formula_units": 11, "states_of_both_spins_at_fermi_level_per_eV_per_atom": 0.46, "plasma_energy_eV": 2.9, "root_mean_square_fermi_speed_1e6_m_per_s": 0.37, "coupling_weighted_logarithmic_mean_phonon_energy_meV": 8.5, "coupling_weighted_root_mean_square_phonon_energy_meV": 15, "lambda_times_mean_square_phonon_energy_meV2": 96, "phonon_energy_below_which_half_of_lambda_lies_meV": 8.1, "highest_phonon_energy_meV": 43}, "ground_state": {"method": "r²SCAN", "program": "dft", "energy_above_hull_meV_per_atom": 0, "magnetic_order": "none"}, "notes_on_the_results": {"notes": ["The density of states is averaged over much less than 0.1 eV, and a mean over that range differs from it.", "The anisotropic transition temperature is from equations that let the gap vary over the Fermi surface, and follow the density of states away from the Fermi level. At a quarter of that temperature, the middle 90% of the states at the Fermi level have gaps of 0.032 to 0.064 meV, a spread of 66% of their mean. With a transition under 1 K, that spread is unsure, and isn't among the values.", "With an eighth of the points on the mesh for the Fermi surface, λ comes out 2% higher, and the transition within 0.1 K. The full mesh's density of states is within 3% of the converged one. The phonons' own mesh wasn't refined."]}, "run_times": {"this_property": ["r²SCAN single point, 2 runs (7 atoms): 5 s (4×4×4 k-mesh) and 15 s (676 k-points) on 4 vCPUs (Intel Xeon).", "r²SCAN relaxation (7 atoms, 7×7×7 k-mesh, 2 steps): 10 s on 4 vCPUs (Intel Xeon 6975P-C).", "r²SCAN DFPT electron–phonon coupling with its ground state, Boltzmann resistivity and Eliashberg equations (7 atoms, 6×6×6 k-mesh, 2×2×2 q-mesh, 14×14×14 fine k- and q-mesh): 7.2 min on 60 vCPUs (AMD EPYC).", "Together these used 7.3 vCPU-hours."]}}